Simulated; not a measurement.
{"formula": "Fe2TaTe3", "space_group": "P2_1/m", "property": "band gap", "method": {"name": "HSE06, without phonons or spin–orbit coupling", "program": "dft", "known_error": "In our tests HSE06 left no gap in two magnets that are measured to have one of about 1 eV or more."}, "notes": ["The calculation keeps the crystal's symmetry, so it could miss a gap that needs orbitals or charges to order, or atoms to pair.", "Spin–orbit coupling, which is left out, can open a gap in a partly filled 4d or 5d shell.", "The remaining notes are on the crystal's structure and ground state.", "r²SCAN+rVV10 can give a metal moments that are too large, or that the real one lacks, and can choose the wrong order.", "r²SCAN puts the magnetic metals Cr, Fe and Co too low in energy beside many of their compounds, so this crystal's energy above the hull may be too high."], "caution": "The crystal's structure or ground state is in some doubt; see the notes after the results.", "values": {"band_gap_eV": 0.0}, "structure": {"cell": {"a": 7.886, "b": 3.675, "c": 10.382, "beta": 107.92}, "sites": [["Fe", "2e", 0.0353, 0.25, 0.4408], ["Fe", "2e", 0.5908, 0.25, 0.0869], ["Ta", "2e", 0.2351, 0.25, 0.7098], ["Te", "2e", 0.5962, 0.25, 0.834], ["Te", "2e", 0.7116, 0.25, 0.4883], ["Te", "2e", 0.9409, 0.25, 0.173]], "relaxed_in": "r²SCAN+rVV10", "starting_structure": "a guess, made by putting other elements into another crystal's structure, and relaxing or resizing it with learned potentials"}, "ground_state": {"method": "r²SCAN+rVV10", "program": "dft", "energy_above_hull_meV_per_atom": 21, "band_gap_eV": 0.0, "band_gap_with_spin_orbit_eV": 0.0, "magnetic_order": "ferrimagnetic", "kind_of_order_is_decided_in_this_method": false}, "notes_on_the_results": {"notes": ["Neither spin has a gap at the Fermi level in HSE06.", "The remaining notes are on the crystal's structure and ground state.", "The magnetic order is undecided, since the lowest states are too close to rank with confidence."]}, "run_times": {"this_property": ["HSE06 single point with band energies (12 atoms, 70 k-points, bands at 9 k-points, spin-polarised): 15 min on 16 vCPUs (AMD EPYC).", "HSE06 single point with band energies (12 atoms, 70 k-points, bands at 9 k-points, spin-polarised): 11 min on 32 vCPUs (AMD EPYC).", "PBEsol+U single point, 7 runs (12 atoms, 12 k-points, spin-polarised): 14 to 67 s each on 4 vCPUs (AMD EPYC), summing to 3.1 min.", "PBEsol+U search for the lowest filling of the orbitals (12 atoms, 12 k-points, spin-polarised, light settings): 2.5 min on 4 vCPUs (AMD EPYC).", "Together these used 10 vCPU-hours."]}}